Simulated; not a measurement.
{"formula": "RaLa2Fe2O7", "space_group": "I4/mmm", "property": "refractive index and optical absorption", "method": {"name": "r²SCAN+U by independent particles, moved to HSE06's gap, without excitons, local fields, phonons or spin–orbit coupling", "program": "dft", "known_error": "We have no test on magnets, and in our tests on 54 other crystals with direct gaps over 1.2 eV, it missed the refractive index measured below the gap by 3% on average."}, "notes": ["In a magnet one shift for all transitions is crude, and those within an ion's own shell, which colour many such crystals, are missing. r²SCAN+U misplaces the f levels of La, so the transitions from or to them are unreliable.", "The onsets share the error of HSE06's gap. In our tests on 44 magnetic insulators of 3d metals, HSE06 missed the measured gap, mostly an edge of absorption, by 0.7 eV on average, and was usually too wide.", "The remaining notes are on the crystal's structure and ground state.", "Nearly all the compounds of Ra from which the hull is built are copies of like elements' compounds, so a missing competing phase is likelier than usual.", "In our tests on oxides, the gap in r²SCAN with a U missed measured ones by 0.5 eV on average, and was about as often too wide as too narrow.", "r²SCAN+U can choose the wrong magnetic order, or give one to a crystal that really has none."], "structure": {"cell": {"a": 3.977, "c": 20.769}, "sites": [["Ra", "2a", 0, 0, 0], ["La", "4e", 0, 0, 0.1825], ["Fe", "4e", 0, 0, 0.4026], ["O", "2b", 0, 0, 0.5], ["O", "4e", 0, 0, 0.2945], ["O", "8g", 0, 0.5, 0.1073]], "relaxed_in": "r²SCAN+U (U = 2.5 eV on Fe)", "starting_structure": "a guess, made by putting other elements into another crystal's structure, with its cell estimated from like compounds, by learned potentials and a fit to DFT's volumes"}, "values": {"refractive_index_at_long_wavelengths": 2.18, "electronic_permittivity": 4.77, "refractive_index_at_589_nm": 2.26, "refractive_index_at_589_nm_by_polarisation": {"across c": 2.25, "along c": 2.29}, "birefringence_at_long_wavelengths": 0.037, "birefringence_at_589_nm": 0.039, "abbe_number": 21, "onset_of_direct_absorption_at_1_per_μm_eV": 3.88, "onset_above_band_gap_eV": 0.16, "onset_of_direct_absorption_at_10_per_μm_eV": 3.99, "direct_absorption_at_589_nm_per_μm": 0, "efficiency_of_an_ideal_solar_cell_0.5_μm_thick_by_direct_absorption_percent": 0.1}, "ground_state": {"method": "r²SCAN+U", "program": "dft", "energy_above_hull_meV_per_atom": 0, "magnetic_order": "antiferromagnetic"}, "notes_on_the_results": {"notes": ["Every transition is moved up by 0.99 eV, which makes the least direct gap 3.79 eV, as in HSE06. The band gap in HSE06 is 3.72 eV, and without phonons nothing is absorbed between the two.", "The transition across r²SCAN+U's least direct gap is forbidden or nearly so: its Kane energy 2|p|²/m is under 0.01 eV. The first transition at that point whose mean Kane energy is 1 eV or more lies 1.21 eV higher.", "The polarisations' onsets lie close together: their spread, from where one reaches 1 per μm to where all do, is 0.02 eV.", "Up to 11 eV, the mean ε₂, smoothed by 0.1 eV, has peaks of 2.1 at 4.2 eV, 5.9 at 5.0 eV, 3.4 at 6.9 eV and 5.8 at 10.4 eV."]}, "run_times": {"this_property": ["HSE06 single point with band energies (24 atoms, 15 k-points, bands at 10 k-points, spin-polarised): 70 s on 32 vCPUs (Intel Xeon).", "r²SCAN+U single point with independent-particle optics, 2 runs (24 atoms, 128 k-points, spin-polarised): 67 s (1 k-point for the optics, 116 empty bands) and 16 min (149 empty bands, k·p interpolation between the k-points) on 16 vCPUs.", "Together these used 5.3 vCPU-hours."]}}